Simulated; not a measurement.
{"property": "adsorption energy", "adsorbate": "EtOH", "adsorbate_name": "ethanol", "adsorbate_formula": "C2H6O", "surface": "bare monoclinic HfO₂(001)", "series": ["Adsorption of water and the alcohols, ROH, on bare monoclinic HfO₂(001), changing the group R", "Adsorption of ethyl compounds, EtX, on bare monoclinic HfO₂(001), changing the head group X", "Adsorption of EtOH on bare HfO₂, changing its form and face", "Adsorption of EtOH on monoclinic HfO₂(001), changing how the surface is ended"], "definition": "The energy of the slab with one adsorbate, less those of the relaxed clean slab and the free adsorbate, so that a negative one means binding. It has no zero-point, thermal or spin–orbit term.", "method": "Plane-wave PAW DFT, with a dipole correction and Gaussian smearing of 0.01 eV, extrapolated to none. r²SCAN+rVV10 relaxed the slabs at a cutoff of 570 eV with the Γ point. rev-vdW-DF2, RPBE-D3, HSE06-D3 and ωB97M-V are self-consistent single points on those structures, at 510 eV (570 for ωB97M-V). D3 is the dftd3 library's, with zero damping for RPBE and Becke–Johnson damping for HSE06. The free adsorbate is in a box, at Γ, relaxed from a conformer that the learned potential OrbMol chose. The DFT code's cutoffs are the middle of a smooth edge, and its single points have its search for lower electronic states. The slab's runs have no spin, and that with the adsorbate was tested for a magnetic state.", "slab": "The slab was cut from the bulk crystal, with 4 trilayers, of which the lowest is held. Its back is bare and relaxed. Its cell has 64 O and 32 Hf, and one adsorbate on one side, which is 0.95 per nm².", "search": "The learned potential PET-MAD with D3 proposed poses from 80 starts and 48 further moves, and a second search proposed other sites for a product. DFT took a few steps in 17 trials, and went on to relax 12. The search was for the whole molecule, and didn't look for its reactions, whose products may lie much lower. Starts were put in contact, so a barrier may lie between the gas and a structure here.", "known_errors": "Against 25 measured energies of small molecules on bare MgO, TiO₂ and ZnO, r²SCAN+rVV10 passed our check. It missed them by 0.12 eV on average (20% of their mean), always binding too strongly, and changes between like cases by 0.08 eV (23%). The other methods' errors in the energies were 9% in rev-vdW-DF2, 17% in RPBE-D3, 24% in HSE06-D3 and 19% in ωB97M-V. In 76 adsorptions of molecules on silicon and, less often, its oxide and nitride, mostly weak ones, the mean differences from our values corrected to CCSD(T) were 8% (0.05 eV) for r²SCAN+rVV10, 10% for rev-vdW-DF2, 12% for ωB97M-V, 15% for RPBE-D3 and 17% for HSE06-D3. In 70 random cases, two searches that were at least as thorough as this one differed by over 0.05 eV in five (by up to 1.2 eV, or about 50%), and in a sixth only one of them found a minimum with the molecule whole. So a lower structure is missed in a few per cent or more. In 25 cases, 1.3 to 2 times the area moved the energy by 0.02 eV on average (1%), and 0.19 at most. In 27 cases on nine crystalline faces, a slab half as thick again moved it by 0.01 eV on average (1%) and 0.08 at most, but on rutile TiO₂(110) the thickness moved it by up to 0.3 eV (12%).", "notes": ["The energies here count from a higher, metastable form."], "adsorption_energy_eV": {"r²SCAN+rVV10": -1.87, "rev-vdW-DF2": -1.62, "RPBE-D3": -1.35, "HSE06-D3": -1.77, "ωB97M-V": -1.88}, "agreement": "The 5 functionals agree on the sign. They span 0.53 eV, or 28% of r²SCAN+rVV10's value.", "lower_product_from_another_start": {"about": "So in r²SCAN+rVV10 the whole adsorbate is at best metastable. The barrier to this wasn't calculated and may be high, and other products may lie lower.", "binding": "It is split into C2H5O (bonded to the surface's Hf) and H (bonded to the surface's O). Within the adsorbate 1 O–H bond opened. Within the slab 1 Hf–O bond opened.", "energy_from_the_same_zero_eV": {"r²SCAN+rVV10": -2.78, "rev-vdW-DF2": -2.41, "RPBE-D3": -2.14, "HSE06-D3": -2.8, "ωB97M-V": -2.81}}, "log10_of_the_desorption_rate_per_s": {"about": "Only an estimate, which takes the binding energy for the barrier. Its prefactor of 1e16 per second is assumed, and could be off by two or three powers of ten. Each 0.1 eV of error in the energy is about another, and r²SCAN+rVV10 mostly binds too strongly, so the true rate is probably higher, and may lie outside the range. A reaction may come first.", "150 °C": {"r²SCAN+rVV10": -6, "range_over_the_functionals": [-6, 0]}, "300 °C": {"r²SCAN+rVV10": 0, "range_over_the_functionals": [-1, 4]}}, "in_r²SCAN+rVV10": {"geometry": {"about": "A bond here is a distance within 0.4 Å of the sum of two covalent radii, or 0.3 Å with H.", "binding": "Its O is bonded to 2 Hf of the surface. It donates 1 hydrogen bond.", "bonds_to_the_surface": {"adsorbate O (which had bonds to 1 C and 1 H) to surface Hf (which had bonds to 5 O)": {"ang": [2.32], "bond_index_ICOBI": [0.29]}, "adsorbate O (which had bonds to 1 C and 1 H) to surface Hf (which had bonds to 6 O)": {"ang": [2.46], "bond_index_ICOBI": [0.21]}}, "hydrogen_bonds_ang": [{"adsorbate O–H···O": 1.74}], "height_of_its_lowest_O_over_the_outermost_O_ang": 0.81, "its_most_changed_bonds_free_and_adsorbed_ang": {"C–O": [[1.426, 1.469]], "O–H": [[0.96, 1.001]], "C–H": [[1.098, 1.086], [1.098, 1.092], [1.09, 1.091], [1.09, 1.091]]}, "angles_free_and_adsorbed_deg": {"at its bonded O": [[108.3], [110.5]]}, "largest_move_in_the_slab_but_for_H_ang": {"O": 0.14}, "shortest_distance_to_its_periodic_images_ang": 7.66}, "parts_of_the_energy_eV": {"straining_the_slab": 0.29, "straining_the_adsorbate": 0.11, "joining_the_two_in_those_shapes": -2.27}, "rVV10's_term_within_the_whole_eV": -0.3, "bader_charges_e": {"net_on_the_adsorbate's_atoms": 0.03, "at_its_closest_bonds_before_and_after": {"surface Hf (which had bonds to 5 O)": [2.65, 2.69], "adsorbate O (which had bonds to 1 C and 1 H)": [-1.11, -1.24], "surface Hf (which had bonds to 6 O)": [2.67, 2.69]}}, "dipole_of_the_free_adsorbate_debye": 1.54, "shift_of_the_vacuum_level_on_adsorption_eV": -0.9, "structure": {"about": "In Å, from the slab's nearest atom, with z along the outward normal.", "cell_ang": [[10.179, 0.0, 0.0], [0.0, 10.368, 0.0], [0.0, 0.0, 31.0]], "adsorbate": ["C -1.14 1.74 2.63", "C -0.42 2.88 1.95", "O 0.14 2.44 0.66", "H -0.48 0.89 2.80", "H -2.00 1.42 2.04", "H -1.51 2.10 3.60", "H -1.08 3.70 1.69", "H 0.42 3.25 2.54", "H 0.48 1.50 0.73"], "nearest_atoms_of_the_slab": ["O 0.00 0.00 0.00", "Hf 1.16 3.85 -0.87", "Hf -1.23 1.38 -1.09", "O -0.06 5.20 -0.02", "O -2.52 2.66 -0.28", "O 0.38 2.36 -2.08", "O 2.80 2.63 -0.33", "Hf 1.18 -1.29 -0.94", "O 2.45 -0.02 -1.70", "O 0.08 -0.32 -2.62"]}}, "orbital_levels_from_the_vacuum_eV": {"about": "A thin slab's edges differ from a thick crystal's, and may be those of either face. An empty level within 1.2 eV of the vacuum is left out.", "r²SCAN+rVV10": {"clean_slab_over_the_whole_zone": {"highest_filled": -7.39, "lowest_empty": -3.16}, "free_adsorbate": {"highest_filled": -6.51}, "with_the_adsorbate_on_the_mesh": {"highest_filled": -6.5, "lowest_empty": -2.25, "shares_of_those_on_the_adsorbate": [0.0, 0.0]}}, "HSE06": {"clean_slab_over_the_whole_zone": {"highest_filled": -8.09, "lowest_empty": -2.76}, "free_adsorbate": {"highest_filled": -7.46}, "with_the_adsorbate_on_the_mesh": {"highest_filled": -7.21, "lowest_empty": -1.85, "shares_of_those_on_the_adsorbate": [0.0, 0.0]}}}, "runs_below": "They are those on the slab with its adsorbate, and any that ran out of memory. The references' had like inputs, and are left out with their warnings. The first steps were stopped after six on purpose, which the DFT code can call a failure.", "run_times": ["search for poses with the learned potential PET-MAD-S 1.6.0 and D3 (105 atoms): 974 s on 16 vCPUs (AMD EPYC).", "r²SCAN+rVV10 first steps from several poses in the DFT code, 5 runs (105 atoms): 233 to 568 s each on 8 vCPUs (AMD EPYC).", "r²SCAN+rVV10 relaxation, 11 runs (105 atoms): 103 to 475 s each on 8 vCPUs (AMD EPYC).", "relaxations with a learned potential, and not DFT (105 atoms): 43 s on one shared H100.", "r²SCAN+rVV10 single point, 2 runs (105 atoms): 247 to 298 s each on 8 vCPUs (AMD EPYC).", "rev-vdW-DF2 and RPBE single points, 2 runs (105 atoms): 58 s each on 8 vCPUs (AMD EPYC).", "HSE06 single point, 2 runs (105 atoms): 19 to 31 s each on one H200.", "ωB97M-V single point, 2 runs (105 atoms): 29 to 34 s each on one H200."]}